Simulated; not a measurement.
{"material": "HfO2 with Y on 6.25% of the cation sites and H on 3.12% of the anion sites, stress-free", "series": ["HfO2 with 2 Y on cation sites and 2 X on anion sites, in a cell of 32 formula units, stress-free: the element X changes", "Fluorite oxides with 2 Y on cation sites and 2 H on anion sites, in a cell of 32 formula units, stress-free: the host changes", "HfO2 with 2 X on cation sites and 2 H on anion sites, in a cell of 32 formula units, stress-free: the element X changes", "HfO2 with n Y on cation sites and n H on anion sites, in a cell of 32 formula units, stress-free: the number n changes"], "method": "Plane-wave PAW DFT in our DFT code, with static nuclei, in a neutral periodic cell of 32 formula units, Hf30Y2O62H2. Structures were searched with the learned potential PET-MAD, which also proposed the steps, and relaxed on r²SCAN+rVV10's forces at the k-point (¼, ¼, ¼). Values in r²SCAN, PBEsol and LDA are each relaxed again in that functional, on its own lattice, and HSE06's are single points on the r²SCAN+rVV10 structures. Energies, gaps and charges are taken on four k-points that include Γ, after a search for lower electronic states, which also tries spin in the main method, and in the others if the gap is narrow. A gap is between the last filled and the first empty level there, a defect's included. The smooth cutoff is centred at 570 eV, or 510 eV in HSE06. The cell's edges are free and its angles held. The polar phase's long axis is a, its polar and spacer layers alternate along b, and its polar axis is c. Space groups are those of the pure oxides. The starting state was tested for a plateau by relaxing its atoms further, towards 0.001 eV/Å, and then its cell if they moved, and any fall of over 0.5 meV per formula unit was kept. The reversed states and any minimum on a route weren't tested so. The cations are in one fixed quasi-random arrangement. Coordinations are Hoppe's effective ones, with their weighted bond lengths. The dopants' and vacancies' sites aren't searched again in the reversed state, so it can differ in energy. Uniform reversal is a climbing elastic band on which the rows of anions along c are held in step, as is the ions' net shift along a and b. The atoms are otherwise free. A barrier is its top over the starting state. That top wasn't tested for a second unstable direction, so a lower way may lie beside it. The polarisation is half the charge that a reversal moves along c, by Berry phases. Those phases, and the images' and the reversed state's energies, are at (¼, ¼, ¼). The steepest slope is the field along c at which the band's own path would run downhill throughout. Nothing is relaxed in a field, so it only estimates the intrinsic coercive field. Real films switch by nuclei and moving walls, at lower fields. The free path holds no atoms, and its barrier depends on the cell's size. It was searched with PET-MAD, on which its way between the saddles rests. The other methods have only the saddle that is highest in the main one.", "known_errors": ["The checks against measurements give mean differences, for r²SCAN+rVV10 unless another method is named. Our marks were set beforehand. A value's is in brackets, and changes between compositions or stresses have to be within 50% of their size, with 80% going the right way.", "The polarisation by the tetragonal route, against spontaneous ones inferred from Y-doped HfO2 films: 12% off on 3 values (mark 20%). This met our marks.", "That polarisation, against √3 times the remanent one of (111) HfO2 films with Ce, Y or Zr: 2.1 times as large on 5 values (mark 20%); the changes are 46% off; 2 of 2 go the right way. This missed our marks. A remanent value counts only the part of a film that is polar and switches.", "The steepest slope of a uniform reversal's energy against its polarisation, on the route where it's least, against the coercive fields along c of (111) HfO2 films with Ce, Y or Zr: 7.7 times as large on 5 values (mark 50%). This missed our marks. Films switch by nuclei and moving walls.", "Barriers have no measured values. Other dopants weren't checked, nor the effects of vacancies or strain.", "VASP's r²SCAN+rVV10 differs by 4% on 22 barriers (of 74 meV per formula unit on average).", "In undoped crystals, on 24 barriers (of 106 meV per formula unit on average), the differences from the RPA are 5% for r²SCAN+rVV10, 7% for r²SCAN, 5% for PBEsol, 9% for LDA and 12% for HSE06.", "The free path is searched twice, the second time harder, and the lower sound one is kept. ", "Our DFT code warns that the Berry phases' mesh is coarse, but 2×2×4 k-points changed 15 polarisations by 0.3% at most.", "Another quasi-random arrangement of the dopants changed 48 uniform barriers by 11% on average, and 37 meV per formula unit at most."], "starting_state": {"r²SCAN+rVV10": {"a_b_c_A": [5.24, 5.032, 5.065], "volume_per_cation_site_A3": 33.38, "by_element": {"Y": {"coordination": 6.9, "bond_A": 2.252, "bader_charge_e": 2.23}, "Hf": {"coordination": 6.8, "bond_A": 2.129, "bader_charge_e": 2.73}, "O": {"coordination": 3.4, "bond_A": 2.133, "bader_charge_e": -1.37}, "H": {"coordination": 3.0, "bond_A": 2.136, "bader_charge_e": -0.66}}, "mean_anion_shifts_from_fluorite_A": {"tetragonal_along_a": 0.348, "polar_along_c": 0.279, "antipolar_along_c": 0.279}}, "gap_eV": {"r²SCAN+rVV10": 4.82, "HSE06": 5.96}}, "uniform_reversal": {"by the tetragonal structure": {"motion": "The threefold oxygens go back through their fluorite sites, and the same layers end polar.", "barrier_meV_per_formula_unit": {"r²SCAN+rVV10": 78.7, "r²SCAN": 78.6, "PBEsol": 72.7, "LDA": 70.8, "HSE06": 73.2}, "polarisation_uC_per_cm2": {"r²SCAN+rVV10": 50.0, "r²SCAN": 48.2, "PBEsol": 50.3, "LDA": 52.6}, "steepest_slope_as_a_field_there_and_back_MV_per_cm": {"r²SCAN+rVV10": [16.3, 15.1], "r²SCAN": [16.2, 14.6], "PBEsol": [15.9, 14.1], "LDA": [15.1, 14.3]}, "reversed_state's_energy_meV_per_formula_unit": {"r²SCAN+rVV10": 19.5, "r²SCAN": 18.8, "PBEsol": 17.8, "LDA": 18.8}, "r²SCAN+rVV10": {"band": "It began as a straight one by the undistorted tetragonal structure, since a band by way of the relaxed tetragonal minimum was higher.", "anions'_mean_travel_against_the_cations_A": 0.554, "effective_charge_of_an_anion_over_that_travel_e": -1.88, "images": {"charge_switched_uC_per_cm2": [0.0, 6.7, 13.2, 20.3, 28.5, 39.3, 49.4, 61.2, 68.1, 79.6, 87.2, 93.6, 100.0], "energy_meV_per_formula_unit": [0.0, 7.9, 27.6, 50.8, 68.6, 74.9, 74.5, 77.1, 78.6, 67.3, 46.0, 27.3, 19.5], "largest_force_left_eV_per_A": 0.06}}, "top": {"r²SCAN+rVV10": {"a_b_c_A": [5.2, 5.062, 5.071], "volume_per_cation_site_A3": 33.37, "by_element": {"Y": {"coordination": 7.2, "bond_A": 2.255, "bader_charge_e": 2.23}, "Hf": {"coordination": 6.4, "bond_A": 2.128, "bader_charge_e": 2.73}, "O": {"coordination": 3.3, "bond_A": 2.133, "bader_charge_e": -1.37}, "H": {"coordination": 2.8, "bond_A": 2.125, "bader_charge_e": -0.65}}, "mean_anion_shifts_from_fluorite_A": {"tetragonal_along_a": 0.28, "polar_along_c": -0.091, "antipolar_along_c": -0.068}}, "gap_eV": {"r²SCAN+rVV10": 5.01, "HSE06": 6.06}}}, "with the layers changing roles": {"motion": "The spacer layers turn polar as the polar ones turn into spacers. Halfway is the Pbcn structure, or the tetragonal one where the antipolar shift vanishes.", "barrier_meV_per_formula_unit": {"r²SCAN+rVV10": 99.4, "r²SCAN": 73.0, "PBEsol": 97.2, "HSE06": 61.5}, "HSE06_along_the_band": {"about": "The r²SCAN+rVV10 top is image 8, where the start is 0. HSE06 was run on each inner image whose r²SCAN+rVV10 energy over the start is positive and exceeds 80% of HSE06's at that top, and its highest counts as its top. Its own path wasn't relaxed.", "energy_by_image_meV_per_formula_unit": {"2": 35.9, "3": 52.8, "4": 48.9, "5": 33.6, "6": 22.6, "7": 37.3, "8": 57.5, "9": 61.5, "10": 50.1}}, "another_way": "In r²SCAN+rVV10 this band keeps an antipolar shift halfway, as the Pbcn structure does. A second band to the same state, begun by the tetragonal structure, has a barrier of 85.4 meV per formula unit. So this route's other values aren't for the lowest way to that state.", "polarisation_uC_per_cm2": {"r²SCAN+rVV10": 51.0, "r²SCAN": 49.0, "PBEsol": 51.4, "LDA": 53.9}, "steepest_slope_as_a_field_there_and_back_MV_per_cm": {"r²SCAN+rVV10": [17.9, 14.3], "r²SCAN": [14.3, 11.1], "PBEsol": [17.4, 14.0]}, "reversed_state's_energy_meV_per_formula_unit": {"r²SCAN+rVV10": 24.9, "r²SCAN": 24.2, "PBEsol": 23.1, "LDA": 25.3}, "no_field": "In LDA the band takes another way, or is too irregular for one.", "antipolar_shift_near_halfway_A": {"r²SCAN+rVV10": 0.38, "r²SCAN": 0.4, "PBEsol": 0.38, "LDA": 0.01}, "r²SCAN+rVV10": {"anions'_mean_travel_against_the_cations_A": 0.555, "effective_charge_of_an_anion_over_that_travel_e": -1.91, "images": {"charge_switched_uC_per_cm2": [0.0, 10.4, 21.2, 31.2, 39.9, 46.4, 50.9, 55.3, 63.7, 71.4, 81.1, 92.1, 102.0], "energy_meV_per_formula_unit": [0.0, 17.0, 56.1, 85.6, 94.4, 90.1, 86.5, 92.3, 99.4, 93.2, 70.3, 38.6, 24.9], "largest_force_left_eV_per_A": 0.06}}, "top": {"r²SCAN+rVV10": {"a_b_c_A": [5.51, 5.017, 5.13], "volume_per_cation_site_A3": 35.45, "by_element": {"Y": {"coordination": 6.4, "bond_A": 2.242, "bader_charge_e": 2.24}, "Hf": {"coordination": 5.8, "bond_A": 2.082, "bader_charge_e": 2.73}, "O": {"coordination": 2.9, "bond_A": 2.088, "bader_charge_e": -1.37}, "H": {"coordination": 2.9, "bond_A": 2.103, "bader_charge_e": -0.66}}, "mean_anion_shifts_from_fluorite_A": {"tetragonal_along_a": 0.475, "polar_along_c": -0.076, "antipolar_along_c": 0.311}}, "gap_eV": {"r²SCAN+rVV10": 5.16, "HSE06": 6.28}}}, "across the cation planes": {"motion": "The threefold oxygens go on through a plane of cations, by the Pbcm structure. That moves charge the opposite way to the other two routes.", "barrier_meV_per_formula_unit": {"r²SCAN+rVV10": 158.8, "r²SCAN": 171.3, "PBEsol": 160.9, "LDA": 151.1, "HSE06": 188.5}, "polarisation_uC_per_cm2": {"r²SCAN+rVV10": 66.8, "r²SCAN": 68.0, "PBEsol": 66.6, "LDA": 66.4}, "steepest_slope_as_a_field_there_and_back_MV_per_cm": {"r²SCAN+rVV10": [16.7, 16.7], "r²SCAN": [17.5, 17.6], "PBEsol": [17.4, 17.4], "LDA": [20.6, 20.7]}, "reversed_state's_energy_meV_per_formula_unit": {"r²SCAN+rVV10": -0.1, "r²SCAN": -0.1, "PBEsol": -0.1, "LDA": -0.1}, "r²SCAN+rVV10": {"anions'_mean_travel_against_the_cations_A": 0.709, "effective_charge_of_an_anion_over_that_travel_e": -1.96, "images": {"charge_switched_uC_per_cm2": [0.0, 8.0, 19.1, 33.4, 49.7, 66.8, 83.9, 100.1, 114.5, 125.6, 133.6], "energy_meV_per_formula_unit": [0.0, 10.3, 43.4, 93.2, 139.7, 158.7, 139.8, 93.3, 43.4, 10.2, -0.1], "largest_force_left_eV_per_A": 0.06}}, "top": {"r²SCAN+rVV10": {"a_b_c_A": [5.27, 4.985, 4.967], "volume_per_cation_site_A3": 32.62, "by_element": {"Y": {"coordination": 6.8, "bond_A": 2.253, "bader_charge_e": 2.22}, "Hf": {"coordination": 6.1, "bond_A": 2.108, "bader_charge_e": 2.71}, "O": {"coordination": 3.1, "bond_A": 2.102, "bader_charge_e": -1.36}, "H": {"coordination": 2.1, "bond_A": 2.07, "bader_charge_e": -0.66}}, "mean_anion_shifts_from_fluorite_A": {"tetragonal_along_a": 0.368, "polar_along_c": 0.621, "antipolar_along_c": 0.621}}, "gap_eV": {"r²SCAN+rVV10": 4.93, "HSE06": 5.93}}}}, "easiest_uniform_route": {"r²SCAN+rVV10": "by the tetragonal structure", "r²SCAN": "with the layers changing roles", "PBEsol": "by the tetragonal structure", "HSE06": "with the layers changing roles", "note": "r²SCAN+rVV10 counts the second band with the layers changing roles. The other methods have only the first bands."}, "lowest_free_path_found": {"search": "PET-MAD relaxed 14 paths, towards 3 reversed states. The one that was kept, by its r²SCAN+rVV10 top, began as the route across the cation planes, taken by single rows of oxygen. It has 8 high summits in PET-MAD, of which r²SCAN+rVV10 refined 5. No path began from the second, lower band with the layers changing roles, which might have led to a lower one.", "barrier_meV_per_formula_unit": {"r²SCAN+rVV10": 46.9, "r²SCAN": 51.0, "PBEsol": 46.2, "LDA": 45.5, "HSE06": 55.9}, "PET-MAD": {"deepest_well_on_the_way_under_both_polar_states_meV_per_formula_unit": 10}, "r²SCAN+rVV10": {"barrier_eV_per_cell": 1.5, "barrier_over_the_lowest_uniform_one": 0.6, "rows_of_oxygen_at_the_top": {"under a fifth of the way": 5, "on their way": 3, "over four fifths of the way": 0}}, "top": {"r²SCAN+rVV10": {"a_b_c_A": [5.23, 5.008, 5.06], "volume_per_cation_site_A3": 33.13, "by_element": {"Y": {"coordination": 6.8, "bond_A": 2.255, "bader_charge_e": 2.22}, "Hf": {"coordination": 6.7, "bond_A": 2.128, "bader_charge_e": 2.72}, "O": {"coordination": 3.4, "bond_A": 2.13, "bader_charge_e": -1.37}, "H": {"coordination": 2.9, "bond_A": 2.136, "bader_charge_e": -0.65}}, "mean_anion_shifts_from_fluorite_A": {"tetragonal_along_a": 0.346, "polar_along_c": 0.457, "antipolar_along_c": 0.459}}, "gap_eV": {"r²SCAN+rVV10": 4.8, "HSE06": 5.86}}}, "changes": {"from": "HfO2, stress-free", "the barrier to uniform reversal by the tetragonal structure, in meV per formula unit": {"r²SCAN+rVV10": -6.9, "r²SCAN": -6.0, "PBEsol": -7.1, "LDA": -8.1, "HSE06": -7.0, "methods_agree_on_the_sign": "yes"}, "the barrier to uniform reversal with the layers changing roles, in meV per formula unit": {"r²SCAN+rVV10": 6.6, "r²SCAN": 7.5, "PBEsol": 6.9, "HSE06": 9.5, "methods_agree_on_the_sign": "yes among these, but there is no value in LDA"}, "the barrier to uniform reversal across the cation planes, in meV per formula unit": {"r²SCAN+rVV10": -8.9, "r²SCAN": -10.7, "PBEsol": -9.6, "LDA": -15.1, "HSE06": -11.6, "methods_agree_on_the_sign": "yes"}, "the barrier on the lowest free path found, in meV per formula unit": {"r²SCAN+rVV10": -14.0, "r²SCAN": -14.4, "PBEsol": -13.8, "LDA": -14.2, "methods_agree_on_the_sign": "yes"}, "the polarisation that reverses by the tetragonal structure, in μC/cm²": {"r²SCAN+rVV10": -3.9, "r²SCAN": -4.0, "PBEsol": -4.1, "LDA": -4.3, "methods_agree_on_the_sign": "yes"}, "the polarisation that reverses across the cation planes, in μC/cm²": {"r²SCAN+rVV10": -1.4, "r²SCAN": -1.3, "PBEsol": -1.1, "LDA": -1.0, "methods_agree_on_the_sign": "yes"}}, "r²SCAN+rVV10_structure_at_the_top_by_the_tetragonal_structure": {"cell_A": [[10.399, 0.0, 0.0], [0.0, 10.124, 0.0], [0.0, 0.0, 10.141]], "fractional_positions": {"Y": "0.9971 0.0058 0.0240; 0.2495 0.5023 0.2732", "Hf": "0.9972 0.0012 0.5255; 0.0065 0.2446 0.2762; 0.0030 0.2542 0.7746; 0.9942 0.5069 0.0274; 0.9971 0.4959 0.5192; 0.0075 0.7488 0.2737; 0.0076 0.7443 0.7682; 0.2510 0.9994 0.2739; 0.2557 0.0029 0.7736; 0.2416 0.2455 0.0172; 0.2450 0.2489 0.5249; 0.2554 0.5044 0.7760; 0.2435 0.7508 0.0254; 0.2476 0.7480 0.5253; 0.4924 0.0063 0.0275; 0.4928 0.0027 0.5254; 0.5068 0.2409 0.2812; 0.5061 0.2521 0.7738; 0.4970 0.5060 0.0197; 0.4933 0.5023 0.5230; 0.5046 0.7440 0.2779; 0.5079 0.7520 0.7720; 0.7567 0.0011 0.2748; 0.7521 0.0073 0.7680; 0.7399 0.2459 0.0272; 0.7488 0.2502 0.5230; 0.7541 0.5020 0.2771; 0.7585 0.5062 0.7754; 0.7383 0.7456 0.0315; 0.7504 0.7481 0.5233", "O": "0.1476 0.1279 0.1531; 0.1023 0.1141 0.3973; 0.1493 0.1186 0.6461; 0.1101 0.1326 0.8941; 0.0912 0.3682 0.1349; 0.1445 0.3606 0.3940; 0.0946 0.3678 0.6377; 0.1568 0.3729 0.8860; 0.1370 0.6263 0.1404; 0.1017 0.6232 0.4024; 0.1507 0.6233 0.6510; 0.1018 0.6216 0.8959; 0.1033 0.8687 0.1469; 0.1596 0.8653 0.3887; 0.0958 0.8667 0.6346; 0.1540 0.8689 0.8846; 0.3934 0.1445 0.1432; 0.3525 0.1300 0.3976; 0.3991 0.1314 0.6484; 0.3532 0.1285 0.8969; 0.4061 0.3798 0.3831; 0.3435 0.3849 0.6352; 0.4048 0.3818 0.8887; 0.3956 0.6311 0.1428; 0.3611 0.6379 0.4019; 0.4021 0.6301 0.6493; 0.3529 0.6328 0.8962; 0.3431 0.8923 0.1299; 0.4099 0.8884 0.3811; 0.3467 0.8832 0.6361; 0.4126 0.8862 0.8833; 0.6419 0.1130 0.1472; 0.6059 0.1109 0.3973; 0.6478 0.1246 0.6458; 0.6007 0.1218 0.8962; 0.5758 0.3589 0.1315; 0.6564 0.3586 0.3808; 0.5941 0.3691 0.6342; 0.6575 0.3707 0.8857; 0.6424 0.6124 0.1473; 0.6057 0.6124 0.3956; 0.6517 0.6235 0.6468; 0.6037 0.6225 0.8964; 0.5879 0.8598 0.1312; 0.6601 0.8573 0.3806; 0.5976 0.8721 0.6358; 0.6710 0.8676 0.8842; 0.8857 0.1421 0.1518; 0.8537 0.1266 0.3998; 0.8996 0.1301 0.6463; 0.8491 0.1344 0.8923; 0.8329 0.3931 0.1270; 0.9004 0.3799 0.3850; 0.8441 0.3823 0.6372; 0.9092 0.3946 0.8814; 0.8917 0.6337 0.1491; 0.8537 0.6269 0.3984; 0.9025 0.6259 0.6448; 0.8536 0.6471 0.8931; 0.8411 0.8834 0.1312; 0.9072 0.8819 0.3864; 0.8473 0.8799 0.6403", "H": "0.3358 0.3900 0.1148; 0.9138 0.8907 0.8645"}}, "notes_on_the_results": {"doubts": ["In LDA the band with the layers changing roles settled on another way than in r²SCAN+rVV10, so its top (79.8 meV per formula unit) isn't counted as this route's barrier."]}, "run_times": ["tighter r²SCAN+rVV10 relaxations of the phases in our DFT code, 15 runs (96 atoms): 65 to 127 s each on 8 vCPUs (AMD EPYC 9755).", "one route's r²SCAN+rVV10 relaxations and elastic bands in our DFT code, with starts and steps from PET-MAD, 5 runs (96 atoms): 803 to 1,378 s each on 8 vCPUs (AMD EPYC 9755).", "a search for paths with PET-MAD, and its r²SCAN+rVV10 saddles in our DFT code, 2 runs (96 atoms): 890 to 1,329 s each on 16 vCPUs (Intel Xeon 6975P-C).", "r²SCAN+rVV10 single points in our DFT code, with a search for lower electronic states and Bader charges (96 atoms): 2,406 s on 8 vCPUs (AMD EPYC 9755).", "the phases, bands and saddle relaxed again in r²SCAN, in our DFT code, with steps from PET-MAD (96 atoms): 2,717 s on 8 vCPUs (AMD EPYC 9755).", "tighter r²SCAN relaxations of the phases in our DFT code (96 atoms): 278 s on 8 vCPUs (AMD EPYC 9755).", "r²SCAN single points in our DFT code, with a search for lower electronic states (96 atoms): 1,170 s on 8 vCPUs (AMD EPYC 9755).", "the phases, bands and saddle relaxed again in PBEsol, in our DFT code, with steps from PET-MAD (96 atoms): 2,018 s on 8 vCPUs (AMD EPYC 9755).", "tighter PBEsol relaxations of the phases in our DFT code (96 atoms): 264 s on 8 vCPUs (AMD EPYC 9755).", "PBEsol single points in our DFT code, with a search for lower electronic states (96 atoms): 248 s on 8 vCPUs (AMD EPYC 9755).", "the phases, bands and saddle relaxed again in LDA, in our DFT code, with steps from PET-MAD (96 atoms): 5,855 s on 8 vCPUs (AMD EPYC 9755).", "tighter LDA relaxations of the phases in our DFT code (96 atoms): 239 s on 8 vCPUs (AMD EPYC 9755).", "LDA single points in our DFT code, with a search for lower electronic states (96 atoms): 240 s on 8 vCPUs (AMD EPYC 9755).", "HSE06 single points in our DFT code, with a search for lower electronic states, 2 runs (96 atoms): 79 to 80 s each on one H100.", "r²SCAN+rVV10 single points in our DFT code, with a search for lower electronic states and Berry phases (96 atoms): 3,371 s on 8 vCPUs (AMD EPYC 9755).", "r²SCAN single points in our DFT code, with a search for lower electronic states and Berry phases (96 atoms): 2,705 s on 8 vCPUs (AMD EPYC 9755).", "PBEsol single points in our DFT code, with a search for lower electronic states and Berry phases (96 atoms): 645 s on 8 vCPUs (AMD EPYC 9755).", "LDA single points in our DFT code, with a search for lower electronic states and Berry phases (96 atoms): 758 s on 8 vCPUs (AMD EPYC 9755).", "r²SCAN+rVV10 single points in our DFT code, with a search for lower electronic states, 3 runs (96 atoms): 237 to 365 s each on 8 vCPUs (AMD EPYC 9755)."]}